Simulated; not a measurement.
{"formula": "Sc9HfIn2", "space_group": "P4/mmm", "property": "orbital make-up of the electronic states", "method": {"name": "r²SCAN, with Löwdin's projections of the states", "program": "our DFT code", "known_error": "In our tests on 61 crystals, our DFT code and VASP agreed within 0.05 eV on a centre and 1 point on a share nine times in ten, but another choice of orbitals often changes a share by 10 to 60% of itself, and typically moves a centre by 0.1 eV, or by 0.3 for an early metal's d and 0.7 for a metal's p."}, "notes": ["Our DFT code projects the states on free atoms' orbitals, made orthogonal by Löwdin's method, and our own script averages over energy, so counts and shares are approximate.", "A shell's centre is the mean energy of the middle 80% of its filled states, over all its element's atoms, and its marks are the means around their 10% and 90% points. Its count includes its share of the bonds, so a formally empty shell has one too.", "Energies are from the Fermi level, and states are counted down to −17 eV. A shell may have gaps between its marks, so its centre is a mean and needn't be a level. Weight in a distant band can pull a mark far out, and the centre too.", "Densities of states are of both spins, and are converged to about 5%, except beside narrow peaks and in dips. Those at the Fermi level are averaged over about 0.1 eV, so beside a steep edge they take in its tail.", "The rest of the states lies in shells that aren't named, such as most elements' outer s, or in no orbital, as between the atoms. Most metals' empty p shells aren't projected on, so their neighbours' counts and shares take in part of that weight.", "The d shell of Sc is wide enough to take in part of the neighbours' states, so its weight in the filled states and at the Fermi level can be too high.", "These states are calculated without spin–orbit coupling, which would split Hf 5d and In 5p.", "The remaining notes are on the crystal's structure and ground state.", "r²SCAN can give a metal moments that are too large, or that the real one lacks, and can choose the wrong order."], "values": {"filled_shells": {"Sc 3d": {"electrons_per_atom": 1.8, "centre_eV": -0.99, "lower_mark_eV": -2.7, "upper_mark_eV": -0.2}, "Hf 5d": {"electrons_per_atom": 3.2, "centre_eV": -0.9, "lower_mark_eV": -2.1, "upper_mark_eV": -0.2}, "In 5s": {"electrons_per_atom": 1.3, "centre_eV": -5.83, "lower_mark_eV": -6.7, "upper_mark_eV": -3.4}, "In 5p": {"electrons_per_atom": 2.9, "centre_eV": -1.89, "lower_mark_eV": -3.6, "upper_mark_eV": -0.7}}, "states_at_the_fermi_level_per_eV_per_atom": 0.74, "mean_states_per_eV_per_atom_in_ranges_from_the_fermi_level": {"−1.5 to 0 eV": 1.08, "−0.3 to 0 eV": 1.02, "0 to 0.3 eV": 0.88, "0 to 1.5 eV": 1.23}, "shares_at_the_fermi_level_percent": {"Sc 3d": 72, "Hf 5d": 10, "In 5p": 5, "the rest": 13}, "states_at_the_fermi_level_per_eV_per_atom_of_its_element": {"Sc 3d": 0.71, "Hf 5d": 0.93, "In 5s": 0.012, "In 5p": 0.2}}, "structure": {"cell": {"a": 4.545, "c": 13.637}, "sites": [["Sc", "1a", 0, 0, 0], ["Sc", "2e", 0, 0.5, 0.5], ["Sc", "2g", 0, 0, 0.3381], ["Sc", "4i", 0, 0.5, 0.1666], ["Hf", "1c", 0.5, 0.5, 0], ["In", "2h", 0.5, 0.5, 0.3347]], "relaxed_in": "r²SCAN", "starting_structure": "a calculated one from the Alexandria database"}, "ground_state": {"method": "r²SCAN", "program": "our DFT code", "energy_above_hull_meV_per_atom": 52, "magnetic_order": "ferromagnetic"}, "notes_on_the_results": {"notes": ["Within 1.5 eV of the Fermi level the density of states, per eV and atom and averaged over about 0.1 eV, is highest (1.48) at +1.35 eV. Within 1.5 eV of the Fermi level it is lowest (0.67) at −1.45 eV."]}, "run_times": {"this_property": ["Our DFT code, r²SCAN single point with density of states (12 atoms, 192 k-points, 1,125-point k-mesh for the density of states, spin-polarised): 56 s on 16 vCPUs (AMD EPYC)."]}}